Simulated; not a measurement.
{"formula": "RbCdPuTe3", "space_group": "Cmcm", "property": "orbital make-up of the electronic states", "method": {"name": "r²SCAN+rVV10, with Löwdin's projections of the states", "program": "our DFT code", "known_error": "In our tests on 61 crystals, our DFT code and VASP agreed within 0.05 eV on a centre and 1 point on a share nine times in ten, but another choice of orbitals often changes a share by 10 to 60% of itself, and typically moves a centre by 0.1 eV, or by 0.3 for an early metal's d and 0.7 for a metal's p."}, "notes": ["Our DFT code projects the states on free atoms' orbitals, made orthogonal by Löwdin's method, and our own script averages over energy, so counts and shares are approximate.", "A shell's centre is the mean energy of the middle 80% of its filled states, over all its element's atoms, and its marks are the means around their 10% and 90% points. Its count includes its share of the bonds, so a formally empty shell has one too.", "In our tests against measurement (in arXiv:1505.05245 and arXiv:2007.11150), r²SCAN put the d states of Zn and Cd 1.6 to 3.2 eV too high.", "Energies are from the valence-band top, and states are counted down to −12 eV, or −17 for Rb 4p, Cd 4d, Pu 6d, Te 5s and Te 5p. A shell may have gaps between its marks, so its centre is a mean and needn't be a level. Weight in a distant band can pull a mark far out, and the centre too.", "In reality the 5f states of Pu are much changed by spin–orbit coupling and by correlation, which are left out, so their figures are only a rough guide.", "The shares of the highest filled and the lowest empty state are means over any states that are degenerate with them. Those within 0.3 eV can differ, since a flatter band nearby can outweigh that state.", "The rest of the states lies in shells that aren't named, such as most elements' outer s, or in no orbital, as between the atoms. Most metals' empty p shells aren't projected on, so their neighbours' counts and shares take in part of that weight.", "The d shell of Pu is wide enough to take in part of the neighbours' states, so its weight in the filled states can be too high.", "These states are calculated without spin–orbit coupling, which would split Rb 4p and Te 5p.", "The remaining notes are on the crystal's structure and ground state.", "A partly filled 5f shell has several states in r²SCAN, and a calculation can end in one that is up to 0.1 eV per atom above the lowest, with another gap and another ranking of the magnetic orders.", "r²SCAN+rVV10 can choose the wrong magnetic order, or give one to a crystal that really has none."], "caution": "The crystal's structure or ground state is in some doubt; see the notes after the results.", "values": {"filled_shells": {"Rb 4p": {"electrons_per_atom": 6.0, "centre_eV": -11.58, "lower_mark_eV": -11.8, "upper_mark_eV": -11.2}, "Cd 4d": {"electrons_per_atom": 10.0, "centre_eV": -8.95, "lower_mark_eV": -9.5, "upper_mark_eV": -8.8}, "Pu 6d": {"electrons_per_atom": 2.2, "centre_eV": null, "lower_mark_eV": null, "upper_mark_eV": -1.6}, "Pu 5f": {"electrons_per_atom": 5.4, "centre_eV": -0.86, "lower_mark_eV": -1.8, "upper_mark_eV": -0.3}, "Te 5s": {"electrons_per_atom": 1.7, "centre_eV": -10.77, "lower_mark_eV": -11.6, "upper_mark_eV": -8.2}, "Te 5p": {"electrons_per_atom": 4.7, "centre_eV": -2.17, "lower_mark_eV": -3.8, "upper_mark_eV": -1.1}}, "shares_within_0.3_eV_of_the_valence_band_top_percent": {"Pu 5f": 62, "Te 5p": 34, "Pu 6d": 1, "the rest": 2}, "shares_within_0.3_eV_of_the_conduction_band_bottom_percent": {"Pu 5f": 88, "Te 5p": 7, "Pu 6d": 2, "the rest": 2}, "shares_of_the_highest_filled_state_percent": {"Te 5p": 58, "Pu 5f": 39, "Cd 4d": 1, "the rest": 3}, "shares_of_the_lowest_empty_state_percent": {"Pu 5f": 93, "Te 5p": 4, "the rest": 3}, "other_spins_edge_below_the_valence_band_top_eV": 0.65, "other_spins_edge_above_the_conduction_band_bottom_eV": 1.2, "top_and_bottom_have_opposite_spins": false}, "structure": {"cell": {"a": 4.555, "b": 15.963, "c": 11.9}, "sites": [["Rb", "4c", 0, 0.249, 0.25], ["Cd", "4c", 0, 0.5383, 0.25], ["Pu", "4a", 0, 0, 0], ["Te", "4c", 0, 0.928, 0.25], ["Te", "8f", 0, 0.3681, 0.5517]], "relaxed_in": "r²SCAN+rVV10", "starting_structure": "a calculated one from the Alexandria database"}, "ground_state": {"method": "r²SCAN+rVV10", "program": "our DFT code", "energy_above_hull_meV_per_atom": 0, "magnetic_order": "ferromagnetic", "kind_of_order_is_decided_in_this_method": false}, "notes_on_the_results": {"notes": ["Part of Pu 6d lies far down, among the s bands, which pull its lower mark down to −10.9 eV, and can pull its centre too, which comes out at −3.82 eV, so neither is given as a value.", "The highest energy at which Rb 4p holds most of the states is −11.36 eV, with no empty range between that and the next filled states.", "The remaining notes are on the crystal's structure and ground state.", "The ground state's moments on plutonium are the spins alone, without the orbital moments that spin–orbit coupling brings. The real moments on plutonium, and their order, may be quite different, or they may vanish.", "The magnetic order is undecided, since the lowest states are too close to rank with confidence.", "The gap depends on the order: in r²SCAN+rVV10 and on the same k-points, another state, with opposed spins and no net moment, has a gap that is 0.08 eV wider.", "In r²SCAN+rVV10, a gap as narrow as this crystal's is often half the real one, or less."]}, "run_times": {"this_property": ["Our DFT code, r²SCAN+rVV10 single point with density of states (12 atoms, 147 k-points, 845-point k-mesh for the density of states, spin-polarised): 2.6 min on 16 vCPUs (Intel Xeon)."]}}